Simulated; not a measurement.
{"formula": "Fe5Ga3Si2", "space_group": "Cmcm", "property": "plasma frequency and Fermi velocity", "method": {"name": "r²SCAN", "program": "The DFT code and BoltzTraP2 26.3.1", "known_error": "In our tests on 28 metals, its plasma frequencies missed the measured ones by 13% in the median and were mostly too high, most of all in the magnets Fe and FeSn, at 1.7 and 2.6 times the measured."}, "notes": ["BoltzTraP2 interpolated the bands from 363 irreducible k-points. The sums over the Fermi surface are at 300 K, without spin–orbit coupling. The plasma frequency is Drude's, unscreened. All electrons are taken to have one mean free path λ, which isn't calculated. Correlations that make electrons heavier are left out.", "These are the figures of the magnetic order that is given, and can change much with that order.", "The remaining notes are on the crystal's structure and ground state.", "r²SCAN puts the magnetic metals Cr, Fe and Co too low in energy beside many of their compounds, so one that has been made can seem unstable, most of all where that element is among its competing phases.", "r²SCAN can give a metal moments that are too large, or that the real one lacks, and can choose the wrong order."], "structure": {"cell": {"a": 3.947, "b": 11.733, "c": 11.377}, "sites": [["Fe", "4c", 0, 0.3409, 0.25], ["Fe", "8f", 0, 0.1536, 0.1419], ["Fe", "8f", 0, 0.4695, 0.6425], ["Ga", "4a", 0, 0, 0], ["Ga", "8f", 0, 0.3299, 0.0232], ["Si", "4c", 0, 0.7215, 0.25], ["Si", "4c", 0, 0.9591, 0.25]], "relaxed_in": "r²SCAN", "starting_structure": "a guess, made by putting other elements into a known structure and scaling its cell"}, "values": {"plasma_frequency_eV": 3.22, "rms_fermi_velocity_1e5_m_per_s": 3.43, "resistivity_times_mean_free_path_1e-16_ohm_m2": 18.1, "lowest_plasma_frequency_eV": 1.94, "highest_plasma_frequency_eV": 4.37, "resistivity_times_mean_free_path_along_best_axis_1e-16_ohm_m2": 11.0, "resistivity_times_mean_free_path_along_worst_axis_1e-16_ohm_m2": 39.8}, "ground_state": {"method": "r²SCAN", "program": "dft", "energy_above_hull_meV_per_atom": 54, "magnetic_order": "antiferromagnetic"}, "notes_on_the_results": {"notes": ["The plasma frequency is 4.37 eV along a, 2.88 along b and 1.94 along c, with a root mean square of 3.22. On their own k-mesh, these sums have 0.45 states per eV and atom at the Fermi level.", "The resistivity times λ is 11.0 × 10⁻¹⁶ Ω m² along a, 20.1 along b and 39.8 along c, with a harmonic mean of 18.1."]}, "run_times": {"this_property": ["r²SCAN single point with band energies, 5 runs (20 atoms, 324 k-points, spin-polarised): from 71 s (bands at 66 k-points) to 3.1 min (bands at 320 k-points) on 16 vCPUs (AMD EPYC), summing to 12 min.", "BoltzTraP2, band interpolation and Boltzmann transport, 3 runs (20 atoms, 18 bands): from 5 s (66 irreducible k-points) to 6 s (147 irreducible k-points) on 4 vCPUs (AMD EPYC), summing to 16 s.", "Together these used 3.1 vCPU-hours."]}}